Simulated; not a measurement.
{"formula": "RbK5Bi2", "space_group": "P3m1", "property": "Bader charges", "method": {"name": "r²SCAN+rVV10, with Bader's analysis of the density", "program": "our DFT code", "known_error": "In our tests on over 100 crystals, our DFT code's and VASP's mean charges of an element differed by 0.01 e in the median, and by about 0.3 e at most, in perchlorates, where our DFT code's match a calculation with all the electrons."}, "notes": ["A Bader charge is not an oxidation state: in a salt it's usually smaller, and in an alloy it also counts how the atoms share the space.", "Our own script averages the atoms' charges, and gives any maximum of the density on a bond between two like atoms of a non-metal or metalloid to those atoms.", "The values leave out spin–orbit coupling.", "The remaining notes are on the crystal's structure and ground state.", "Without spin–orbit coupling, the gap in r²SCAN+rVV10 of a compound of Pb, Bi or Po can be far wider than the real one, as it is in PbTe and Bi₂Te₃.", "With spin–orbit coupling a gap in r²SCAN+rVV10 is usually too narrow, so it needn't be nearer the real one than the gap without."], "structure": {"cell": {"a": 6.152, "c": 11.002}, "sites": [["Rb", "1a", 0, 0, 0], ["K", "1a", 0, 0, 0.3333], ["K", "1b", "1/3", "2/3", 0.4967], ["K", "1b", "1/3", "2/3", 0.8313], ["K", "1c", "2/3", "1/3", 0.1733], ["K", "1c", "2/3", "1/3", 0.6581], ["Bi", "1a", 0, 0, 0.6608], ["Bi", "1b", "1/3", "2/3", 0.1682]], "relaxed_in": "r²SCAN+rVV10", "starting_structure": "a calculated one from the Open Quantum Materials Database"}, "values": {"mean_charges_e": {"Rb": 0.66, "K": 0.7, "Bi": -2.07}, "mean_basin_volumes_Å3": {"Rb": 36.2, "K": 28.7, "Bi": 88.1}}, "ground_state": {"method": "r²SCAN+rVV10", "program": "our DFT code", "energy_above_hull_meV_per_atom": 11, "magnetic_order": "none"}, "notes_on_the_results": {"notes": ["The remaining notes are on the crystal's structure and ground state.", "Spin–orbit coupling takes the ground state's density of states at the Fermi level from 0.00 to 0.24 per eV per atom."]}, "run_times": {"this_property": ["Our DFT code, r²SCAN+rVV10 single point with Bader charges (8 atoms, 144 k-points): 41 s on 4 vCPUs (Intel Xeon)."]}}